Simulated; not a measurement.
{"formula": "Fe2Pd6Zn", "space_group": "Fmmm", "property": "relaxed structure and formation energy", "method": {"name": "r²SCAN", "program": "dft", "known_error": "On magnetic metals in our tests, it missed measured formation enthalpies by 0.08 eV per atom and volumes by 2% on average. Its competing phases and elements may have used any of our builds. Put on one zero, their energies agreed within 0.13 meV per atom in nine of ten, but about one magnetic run in fifty ended in another state."}, "notes": ["A learned potential took the relaxation's first steps, and DFT finished it. No distortion of lower symmetry was looked for, except any that an order of spins or orbitals brings, so the crystal may be unstable against one.", "The hull is built from a list of measured and predicted phases of these elements, in the same method. Most of those were relaxed by a learned potential and then loosely by DFT, which in a few left the potential's cell as it was.", "In our tests the cohesive energies of 22 transition metals missed by 0.4 eV per atom on average, and a compound carries its elements' errors in proportion.", "The states at the Fermi level are averaged over about 0.1 eV.", "A label such as Pd1 counts that element's sites, in the structure's order.", "The formation energy is relative to ferromagnetic bcc Fe, fcc Pd (ferromagnetic in r²SCAN, unlike the real metal; the moments lower that metal by about 10 meV per Pd atom) and hcp Zn.", "Our list of phases has no other structure of this formula, so none was compared.", "r²SCAN puts the magnetic metals Cr, Fe and Co too low in energy beside many of their compounds, so one that has been made can seem unstable, most of all where that element is among its competing phases. In our tests, the formation energies of CoSb, Co₂P, Zr₂Co, HfCo₂, FeGe, FeSi and Cr₃Si lay about 0.1 to 0.2 eV per atom above measured ones, but those of Pt's alloys with Cr or Fe (CrPt₃, FePt, FePt₃ and Fe₃Pt) lay about as far below.", "r²SCAN can give a metal moments that are too large, or that the real one lacks, and can choose the wrong order."], "values": {"formation_energy_eV_per_atom": -0.251, "energy_above_hull_meV_per_atom": 16, "cohesive_energy_eV_per_atom": 4.18, "band_gap_eV": 0.0, "states_at_fermi_level_per_eV_per_atom": 0.35, "unenhanced_sommerfeld_coefficient_mJ_per_K2_per_mol_of_atoms": 0.84, "density_g_per_cm3": 10.51, "volume_Å3_per_atom": 14.31, "magnetic_order": "antiferromagnetic", "kind_of_order_is_decided_in_this_method": true, "net_moment_μB_per_formula_unit": 0.0, "dimensions_of_bonding": 3, "is_polar": false, "nearest_neighbours_Å": {"Fe–Pd": 2.58, "Pd–Zn": 2.59}, "neighbours": {"Fe": "8 Pd (6 at 2.58 and 2 at 2.59 Å), 2 Zn at 2.87 Å and 2 Fe at 2.93 Å [distorted cuboctahedron]", "Pd1": "2 Fe at 2.58 Å, 2 Zn at 2.60 Å and 8 Pd (2 at 2.81, 2 at 2.84 and 4 at 2.90 Å)", "Pd2": "3 Fe (2 at 2.58 and 1 at 2.59 Å), 1 Zn at 2.59 Å and 8 Pd at 2.83 to 2.90 Å", "Zn": "8 Pd (4 at 2.59 and 4 at 2.60 Å) and 4 Fe at 2.87 Å [distorted cuboctahedron]"}, "lowest_mixture_of_other_formulas": [{"formula": "FePd2", "space_group": "I4/mmm", "share_of_atoms": 0.667, "formation_energy_eV_per_atom": -0.161, "structure_is_from": "Alexandria"}, {"formula": "Pd2Zn", "space_group": "Pnma", "share_of_atoms": 0.333, "formation_energy_eV_per_atom": -0.48, "structure_is_from": "the Materials Project"}], "energy_above_that_mixture_meV_per_atom": 16}, "structure": {"cell": {"a": 4.086, "b": 10.292, "c": 12.25}, "sites": [["Fe", "8i", 0, 0, 0.3356], ["Pd", "8h", 0, 0.3438, 0], ["Pd", "16m", 0, 0.1534, 0.168], ["Zn", "4a", 0, 0, 0]], "relaxed_in": "r²SCAN", "before_relaxation": {"source": "a calculated one from the Alexandria database", "space_group": "Fmmm", "cell": {"a": 3.946, "b": 11.117, "c": 11.956}, "sites": [["Fe", "8i", 0, 0, 0.328], ["Pd", "8h", 0, 0.3432, 0], ["Pd", "16m", 0, 0.1583, 0.1668], ["Zn", "4a", 0, 0, 0]]}}, "run_times": {"relaxation_and_ground_state": ["The learned potential PET-OMat, first guess at the structure, which DFT may not use (9 atoms): 13 s on 4 vCPUs (AMD EPYC).", "r²SCAN single point, 8 runs (9 atoms): from 7 s (81 k-points, spin-polarised) to 51 s (375 k-points, spin-polarised, light settings) on 4 vCPUs (AMD EPYC), summing to 3.4 min.", "r²SCAN single point, 14 runs (spin-polarised): from 10 s (18 atoms, 160 k-points, light settings) to 39 s (18 atoms, 384 k-points) on 16 vCPUs (AMD EPYC), summing to 4.8 min.", "r²SCAN relaxation, 3 runs (spin-polarised): from 18 s (9 atoms, 324 k-points, 6 steps) to 86 s (18 atoms, 384 k-points, 6 steps) on 16 vCPUs (AMD EPYC), summing to 2.2 min.", "r²SCAN single point with band energies (18 atoms, 384 k-points, bands at 147 k-points, spin-polarised): 74 s on 16 vCPUs (AMD EPYC).", "Together these used 2.5 vCPU-hours."]}}